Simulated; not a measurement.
{"formula": "Ta2RuAu", "space_group": "I4/mmm", "property": "relaxed structure and formation energy", "method": {"name": "r²SCAN", "program": "our DFT code", "known_error": "On alloys and other crystals with few anions or none in our tests, it missed measured formation enthalpies by 0.05 eV per atom and volumes by 1.5% on average. Its competing phases and elements may have used any of our builds. Put on one zero, their energies agreed within 0.13 meV per atom in nine of ten, but about one magnetic run in fifty ended in another state."}, "notes": ["A learned potential took the relaxation's first steps, and DFT finished it. No distortion of lower symmetry was looked for, except any that an order of spins or orbitals brings, so the crystal may be unstable against one.", "The values with spin–orbit coupling rest on a further run, with no atom moved. All the others leave it out. In our tests on six compounds, our DFT code and VASP differed by 0.01 eV per atom on average in the coupling's effect on the formation energy.", "The hull is built from a list of measured and predicted phases of these elements, in the same method. Most of those were relaxed by a learned potential and then loosely by DFT, which in a few left the potential's cell as it was.", "In our tests the cohesive energies of 22 transition metals missed by 0.4 eV per atom on average, and a compound carries its elements' errors in proportion.", "The states at the Fermi level are averaged over about 0.1 eV.", "The formation energy is relative to bcc Ta, hcp Ru and fcc Au.", "Our list of phases has no other structure of this formula, so none was compared."], "values": {"formation_energy_eV_per_atom": -0.195, "energy_above_hull_meV_per_atom": 91, "cohesive_energy_eV_per_atom": 6.6, "band_gap_eV": 0.0, "states_at_fermi_level_per_eV_per_atom": 0.68, "unenhanced_sommerfeld_coefficient_mJ_per_K2_per_mol_of_atoms": 1.59, "density_g_per_cm3": 16.83, "volume_Å3_per_atom": 16.28, "magnetic_order": "none", "formation_energy_with_spin_orbit_eV_per_atom": -0.226, "band_gap_with_spin_orbit_eV": 0.0, "states_at_fermi_level_with_spin_orbit_per_eV_per_atom": 0.68, "dimensions_of_bonding": 3, "is_polar": false, "nearest_neighbours_Å": {"Ta–Au": 2.84, "Ta–Ru": 2.84}, "neighbours": {"Ta": "4 Ru at 2.84 Å, 4 Au at 2.84 Å and 4 Ta at 2.85 Å [cuboctahedron]", "Ru": "8 Ta at 2.84 Å and 4 Au at 2.85 Å [cuboctahedron]", "Au": "8 Ta at 2.84 Å and 4 Ru at 2.85 Å [cuboctahedron]"}, "lowest_mixture_of_other_formulas": [{"formula": "TaRu", "space_group": "P2/m", "share_of_atoms": 0.5, "formation_energy_eV_per_atom": -0.429, "structure_is_from": "our own calculations"}, {"formula": "Ta3Au2", "space_group": "I4/mmm", "share_of_atoms": 0.375, "formation_energy_eV_per_atom": -0.172, "structure_is_by_analogy": true}, {"formula": "TaAu4", "space_group": "I4/mmm", "share_of_atoms": 0.125, "formation_energy_eV_per_atom": -0.062, "structure_is_from": "Alexandria"}], "energy_above_that_mixture_meV_per_atom": 91}, "structure": {"cell": {"a": 4.035, "c": 8}, "sites": [["Ta", "4d", 0, 0.5, 0.25], ["Ru", "2a", 0, 0, 0], ["Au", "2b", 0, 0, 0.5]], "relaxed_in": "r²SCAN", "before_relaxation": {"source": "a calculated one from the Alexandria database", "space_group": "I4/mmm", "cell": {"a": 4.065, "c": 8.053}, "sites": [["Ta", "4d", 0, 0.5, 0.25], ["Ru", "2a", 0, 0, 0], ["Au", "2b", 0, 0, 0.5]]}}, "notes_on_the_results": {"notes": ["No lower state came from starting with parallel or opposed spins."]}, "run_times": {"relaxation_and_ground_state": ["The learned potential PET-MAD, first guess at the structure, which DFT may not use (4 atoms): 13 s on 4 vCPUs (Intel Xeon).", "Our DFT code, r²SCAN single point, 15 runs: from 5 s (4 atoms, 432 k-points, light settings) to 15 s (8 atoms, 216 k-points, spin-polarised, light settings) on 4 vCPUs (AMD EPYC), summing to 2.4 min.", "Our DFT code, r²SCAN relaxation (4 atoms, 600 k-points, 5 steps): 11 s on 4 vCPUs (AMD EPYC).", "Our DFT code, r²SCAN relaxation (4 atoms, 3,456 k-points, 5 steps): 12 s on 16 vCPUs (AMD EPYC).", "Our DFT code, r²SCAN single point with band energies (4 atoms, 800 k-points, bands at 278 k-points): 12 s on 4 vCPUs (AMD EPYC).", "Our DFT code, r²SCAN single point with density of states (4 atoms, 2,000 k-points): 11 s on 4 vCPUs (AMD EPYC).", "Our DFT code, r²SCAN+SOC single point with density of states (4 atoms, 2,000 k-points): 13 s on 16 vCPUs (AMD EPYC).", "Together these used 20 vCPU-minutes."]}}